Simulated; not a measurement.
{"formula": "BaSc2(SeO3)4", "space_group": "P-1", "property": "barrier to an ion's migration", "of": {"ion": "Ba", "charge": 2, "mechanism": "vacancy", "path": "the easiest"}, "method": {"name": "HSE06 in a supercell, on paths from nudged elastic bands in the learned potential PET-MAD", "program": "The DFT code, with UPET 0.3.1 and ASE 3.30 for the paths", "known_error": "In our tests on 21 barriers of charged defects in insulators, nearly all of them vacancies, HSE06 missed the measured one by 0.16 eV on average and was too low in 17, where r²SCAN missed by 0.13 eV."}, "notes": ["The barrier is the least energy, above the lowest form of one isolated vacancy, at which the hops that were found join into an endless path. The energy to make the vacancy, its binding to other defects, and zero-point motion are left out.", "The supercell has 76 atoms and repeats every 10.7 Å, with the crystal's lattice held. The vacancy is made by removing Ba²⁺, against a uniform background charge, so no polaron goes with it. The lattice is r²SCAN's, and HSE06's own could give another barrier. The potential has no notion of charge, so its own energies may be those of another charge.", "The potential's own figures and the size corrections come from structures that the learned potential PET-MAD relaxed and DFT didn't. The potential was trained on r²SCAN, and has no notion of charge.", "Each energy has its own size correction, for the strain between the defect and its periodic copies, which the potential finds in a cell of 304 atoms. By a sum over point charges, the charge's interaction with its copies makes the barrier too high by about 2.4 eV divided by the static permittivity, which wasn't calculated.", "HSE06 samples the supercell's whole zone with one special k-point.", "The search follows a limited number of forms and hops, and can miss a lower path.", "Fixed settings of the search for hops, unless a run says otherwise: BFGS relaxes the defect's forms to 0.015 eV/Å or for 150 steps, whichever comes first. Each hop is first relaxed halfway along, in up to 5 of the roomiest ways past the atoms in between. Only hops that may bear on a barrier, and a few more, get a band, by one of those ways. Another way gets one only if its middle lies below that band's top, so a lower way can be missed. A band starts with 5 to 9 images between its ends, and has springs of 1 eV/Å² and the improved tangent. FIRE moves it to 0.3 eV/Å or for 25 steps, and then, with its top image climbing and looser limits for the others, to 0.04 eV/Å or for 80 steps. A band that passes a resting place is split there. A top image that hasn't settled is then moved on its own, by BFGS. A hop is given up if its ends relax to other places, if over 0.12 eV/Å is left on its top image, or if an atom jumps over 2.2 Å between images. In a larger cell BFGS relaxes each form and saddle to 0.01 eV/Å or for 110 steps, with a saddle kept from moving along its unstable mode, or along its band if none is found. It counts as lost there if its fastest atom's distance to one of its 4 nearest neighbours changes by over 0.3 Å. Any band still running 120 minutes into the search is stopped, and so is any relaxation at 180 minutes.", "Fixed settings of the denser bands in PET-MAD: up to 12 hops that still have no saddle, and may decide the easiest path or the barrier that was asked for, get such bands from two starts, and keep the lower. Those have 7 to 35 images between their ends, whatever number the run has set, and springs of 5 eV/Å². FIRE moves them whole for up to 250 steps, and only then do their top images climb, by BFGS. They are given up 220 minutes into the search, and in this potential the search's other two limits on time are 180 minutes longer than usual.", "Fixed settings of DFT's correction of a hop: it takes up to 10 quasi-Newton steps, which start from the potential's force constants and move no atom over 0.2 Å. They end once the next is predicted to change the energy by under 0.02 eV, or 0.06 after the last that is allowed, and that change is added. A saddle whose first forces reach 0.15 eV/Å (rms) is also tested by a step off it, if any step is left. HSE06 takes its own such steps after the semilocal functional's, from that one's geometry and force constants wherever it has settled the cell.", "The remaining notes are on the crystal's structure and ground state.", "The gap in r²SCAN is typically 20 to 30% too narrow, by our tests."], "structure": {"cell": {"a": 5.374, "b": 7.079, "c": 7.975, "alpha": 85.67, "beta": 89.52, "gamma": 85}, "sites": [["Ba", "1a", 0, 0, 0], ["Sc", "1b", 0, 0, 0.5], ["Sc", "1e", 0.5, 0.5, 0], ["Se", "2i", 0.0063, 0.5479, 0.735], ["Se", "2i", 0.4766, 0.1992, 0.687], ["O", "2i", 0.0231, 0.7119, 0.5721], ["O", "2i", 0.16, 0.6424, 0.8936], ["O", "2i", 0.2459, 0.9359, 0.2999], ["O", "2i", 0.2744, 0.03, 0.6782], ["O", "2i", 0.2976, 0.4155, 0.2095], ["O", "2i", 0.4368, 0.241, 0.895]], "relaxed_in": "r²SCAN", "starting_structure": "a calculated one from the Open Quantum Materials Database"}, "values": {"barrier_eV": 0.91, "path_crosses_the_crystal": "along a", "hops_calculated_in_DFT": [{"between": "two Ba sites", "length_Å": 5.37, "direction": "along a", "saddle_above_the_lowest_form_eV": 0.91}], "neighbours_of_the_moving_ion": {"at_the_limiting_saddle": "8 O at 2.72 to 2.96 Å and 2 Se at 3.30 Å", "nearest_other_atom_there": "O at 3.35 Å", "nearest_O_when_it_is_on_its_lattice_site": "8 at 2.73 to 3.09 Å"}, "size_correction_in_the_barrier_eV": -0.1, "by_the_learned_potential_alone": {"barrier_eV": 0.88, "energies_along_the_limiting_hop_without_size_correction_eV": [0.0, 0.2, 0.35, 0.71, 0.96, 0.98, 0.95, 0.74, 0.38, 0.18, 0.0], "limiting_hop_bows_by_Å": 0.2}}, "ground_state": {"method": "r²SCAN", "program": "dft", "energy_above_hull_meV_per_atom": 0, "magnetic_order": "none"}, "notes_on_the_results": {"notes": ["For comparison, r²SCAN by the DFT code puts the limiting saddle 0.92 eV above the same form of the vacancy, with the same correction for the cell's size, where HSE06 has 0.91.", "On the vacancy as r²SCAN had relaxed it, HSE06 found forces of 0.43 eV/Å (rms), and took 1 step, which moved atoms by up to 0.06 Å. On the saddle as r²SCAN had relaxed it, HSE06 found forces of 0.43 eV/Å (rms), and took 1 step, which moved atoms by up to 0.05 Å.", "Of 3 candidate hops, the potential has a finished band for 2. With no correction for the cell's size, it has the limiting hop's top at 0.98 eV. The lowest hop that this calculation left to the potential is one of 7.08 Å along b, with its top at 5.21 eV. Those with no finished band include one of 7.97 Å along c, whose roughly relaxed middle lies at 3.79 eV.", "HSE06's barrier was sought only for the easiest path. In the semilocal functional, the easiest path takes 0.92 eV, and joining hops into one network in all three directions takes 5.62 eV without a size correction, by a calculation that rests partly on structures which only the potential relaxed. The search tries no hop longer than 8.2 Å, and the 5.62 eV hop is nearly that long, so it may have missed a lower path. As the potential relaxes it, the path of the 5.62 eV hop bows 4.6 Å, so there may be other ways between its ends, which weren't followed.", "In the supercell the potential has 0.98 eV for the saddle that limits its own easiest path, and on the same structures, with no atom moved, a second potential, PET-OMat, has 1.18 eV."]}, "run_times": {"this_property": ["HSE06 single point, 6 runs: from 11 s (19 atoms, 12 k-points) to 61 s (75 atoms, 1 k-point, charged cell) on 16 vCPUs (AMD EPYC), summing to 4.8 min.", "r²SCAN single point, 6 runs: from 7 s (19 atoms, 12 k-points) to 27 s (75 atoms, 1 k-point, charged cell) on 4 vCPUs (AMD EPYC), summing to 2.2 min.", "The learned potential PET-MAD, relaxations and nudged elastic bands for a vacancy's hops, then single points of the smaller cell in PET-OMat (75 atoms, at least 2 paths, minima and saddles relaxed again with 303 atoms): 92 min on 16 vCPUs (AMD EPYC).", "The learned potential PET-MAD, finite-difference Hessian to precondition DFT's steps, 2 runs (75 atoms): 52 to 54 s each on 4 vCPUs (Intel Xeon).", "Together these used 26 vCPU-hours."]}}